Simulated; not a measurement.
{"material": "amorphous Al₆₁Y₃₉ oxide", "family": "amorphous high-κ oxides", "design": {"base": "Al", "second": "Y", "second_percent": 39, "third": null, "third_percent": 0, "fourth": null, "fourth_percent": 0, "nitrogen": 0}, "nominal_atomic_percent": {"Al": 24.4, "O": 60.0, "Y": 15.6}, "method": "The learned potential PET-MAD-S 1.6 cooled 6 melts of about 100 atoms (starting temperature 3500 to 3900 K) at 78 to 86 K/ps, with its pressure corrected to DFT's, to 45% of their starting temperature, and then to 300 K in a few ps. r²SCAN+rVV10 then relaxed each glass's atoms and volume at 0 K. Springs kept the hot anions from pairing. So fast a quench leaves more disorder than a real glass has, and the composition may really crystallise or unmix. VASP then calculated the cells in r²SCAN+rVV10 at one k-point, without spin. A cell counts as relaxed if no force is over 0.15 eV/Å. A learned potential proposes how the ions follow a strain or a field, and directions in which it slides are pinned. That can leave one cell's modulus a fifth too high. The moduli are Voigt's averages, an upper bound. Neighbours are counted within 1.32 times the cation's usual distance to its three nearest anions, and their means are over the cations. The mean bond length averages each kind of bond's median. The formation energy is from the elements' crystals and molecules, whose runs had their own cutoff and k-meshes, with no correction. The electrons' responses are plain r²SCAN's. The spectrum is of independent electrons on a finer mesh, with the empty bands raised by HSE06's shift. Tauc's line is fitted where α is 30,000 to 200,000 per cm, and no gap is given where it ends well below the cells' lowest transitions. The index is at 633 nm, from ε∞ in a finite field, with that spectrum's dispersion.", "check_against_measurements": {"summary": "Against measurements on dense films and bulk glasses of oxides and oxynitrides, this method's mean error, and its root-mean-square error in a change, were: density 1% low and 5% (45 cases); Young's modulus 18% low and 21% (29 cases); index 1% high and 3% (34 cases); dielectric constant κ 3% low and 37% (76 cases); Tauc gap 13% low and 23% (31 cases, and 1 with no value). Over amorphous materials of all sorts, they were 1% high and 2% for 50 bond lengths, and 1% high and 13% for 53 coordination numbers. No formation energy or thermal conductivity was compared.", "properties": {"density": {"bar": "met", "least_change_taken_as_resolved": "12%"}, "Young's modulus": {"bar": "missed, with an error in a change of 21% (23% among films), against a bar of 11% and 64% for predicting no change", "least_change_taken_as_resolved": "26%"}, "refractive index": {"bar": "missed, with an error in a change of 4.1% among films, against a bar of 3.5% and 19% for predicting no change", "least_change_taken_as_resolved": "7%"}, "dielectric constant κ": {"bar": "missed, with an error in a change of 37% (45% among films), against a bar of 15% and 90% for predicting no change", "least_change_taken_as_resolved": "57%"}, "Tauc gap": {"bar": "missed, with an error in a change of 23%, against a bar of 9% and 39% for predicting no change", "least_change_taken_as_resolved": "26%"}, "mean bond length": {"bar": "missed, with an error in a change of 2.7% among films, against a bar of 2% and 22% for predicting no change", "least_change_taken_as_resolved": "4%"}, "mean coordination number": {"bar": "missed, with an error in a change of 13% (15% among films), against a bar of 10% and 69% for predicting no change", "least_change_taken_as_resolved": "17%"}}}, "density_g_per_cm3": {"mean": 4.034, "standard_error": 0.028, "cells": 6}, "youngs_modulus_gpa": {"mean": 121.858, "standard_error": 2.973, "cells": 6}, "refractive_index": {"mean": 1.807, "standard_error": 0.006, "cells": 4}, "static_dielectric_constant": {"mean": 13.292, "standard_error": 0.956, "cells": 4}, "tauc_gap_ev": {"mean": 5.765, "standard_error": 0.044, "cells": 4}, "mean_coordination": {"mean": 5.229, "standard_error": 0.044, "cells": 6}, "mean_bond_length_angstrom": {"mean": 2.045, "standard_error": 0.006, "cells": 6}, "formation_energy_ev_per_atom": {"mean": -3.483, "standard_error": 0.007, "cells": 6}, "reuss_lower_bound_on_youngs_modulus_gpa": 107.694, "neighbours": {"Al": {"O": {"number": 4.377, "median_distance_angstrom": 1.784}}, "O": {"Al": {"number": 1.775, "median_distance_angstrom": 1.784}, "Y": {"number": 1.711, "median_distance_angstrom": 2.316}}, "Y": {"O": {"number": 6.553, "median_distance_angstrom": 2.316}}}, "spectrum": {"note": "Near and below the gap it includes the defect states that so fast a quench leaves.", "photon_energy_ev": [4.8, 5.3, 5.8, 6.3, 6.8, 7.3, 7.8, 8.3, 8.8], "epsilon_2": [0.0, 0.005, 0.064, 0.199, 0.49, 1.087, 1.767, 2.451, 3.122]}, "notes_on_the_results": {"remarks": ["HSE06's highest filled and lowest empty levels at Γ, which may be a defect's, lie 5.33, 5.28, 5.38, 5.02 eV apart in the cells. It puts the six levels on each side of the gap 1.14 eV further apart, on average, than r²SCAN does.", "Tauc's line is fitted to the cells' mean r²SCAN spectrum of independent electrons, raised by that much, where α is 30,000 to 200,000 cm⁻¹. α first reaches 10,000 cm⁻¹ at 5.85 eV and 100,000 cm⁻¹ at 6.95 eV.", "The cells' own indices are 1.805, 1.811, 1.820, 1.791, and those cells' mean density is 4.055 g/cm³."]}, "run_times": ["melt and quench on the learned potential PET-MAD-S 1.6 (with VASP's single points, to correct its pressure), 6 runs (100 atoms): 3,763 to 6,530 s each on 4 vCPUs (AMD EPYC, Intel Xeon).", "r²SCAN+rVV10 relaxation in VASP, 6 runs (100 atoms): 234 to 1,142 s each on 16 vCPUs (AMD EPYC, Intel Xeon).", "r²SCAN response to a field in VASP, 4 runs (100 atoms): 1,456 to 3,495 s each on 16 vCPUs (AMD EPYC).", "r²SCAN+rVV10 force constants in VASP, 4 runs (100 atoms): 357 to 605 s each on 16 vCPUs (AMD EPYC, Intel Xeon).", "r²SCAN+rVV10 elastic constants in VASP, 6 runs (100 atoms): 627 to 1,098 s each on 16 vCPUs (AMD EPYC, Intel Xeon).", "HSE06 levels in VASP, 4 runs (100 atoms): 202 to 287 s each on 16 vCPUs (AMD EPYC).", "r²SCAN optical spectrum in VASP, 4 runs (100 atoms): 446 to 1,291 s each on 16 vCPUs (AMD EPYC)."]}